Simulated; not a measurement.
{"formula": "TaCoRu2", "space_group": "P4/mmm", "property": "magnetic ordering temperature, exchange couplings and magnons", "method": {"name": "r²SCAN linear response, with a classical Monte Carlo", "program": "The DFT code and UppASD 6.0.2"}, "notes": ["The spins are turned slightly, with all the electrons free to relax, and the energy is mapped on E = −Σ J e·e over pairs of unit vectors, so a positive J favours parallel spins.", "The Curie–Weiss temperature is much rougher than an ordering temperature, and can have the wrong sign where couplings compete.", "A coupling's neighbours are the number of such pairs that an atom of its first site has, on average.", "The values leave out spin–orbit coupling.", "The remaining notes are on the crystal's structure and ground state.", "r²SCAN puts the magnetic metals Cr, Fe and Co too low in energy beside many of their compounds, so one that has been made can seem unstable, most of all where that element is among its competing phases.", "r²SCAN can give a metal moments that are too large, or that the real one lacks, and can choose the wrong order."], "caution": "Some of these results are doubtful; see the notes after them.", "values": {"neel_temperature_K": 324, "mean_field_temperature_K": 422, "curie_weiss_temperature_K": 4.1, "model_keeps_the_order": true, "magnon_bandwidth_meV": 251, "fastest_magnon_speed_km_per_s": 64, "slowest_magnon_speed_km_per_s": 51, "mean_spins_with_what_they_induce_μB": {"Co": 1.38}, "chief_couplings": [{"pair": "Co–Co", "distance_Å": 3.73, "neighbours": 2, "spins": "parallel", "J_meV": 25.8}, {"pair": "Co–Co", "distance_Å": 3.84, "neighbours": 2, "spins": "opposed", "J_meV": -10.8}, {"pair": "Co–Co", "distance_Å": 3.84, "neighbours": 2, "spins": "parallel", "J_meV": -5.0}, {"pair": "Co–Co", "distance_Å": 5.36, "neighbours": 4, "spins": "parallel", "J_meV": -1.5}, {"pair": "Co–Co", "distance_Å": 5.36, "neighbours": 4, "spins": "opposed", "J_meV": -0.4}, {"pair": "Co–Co", "distance_Å": 5.44, "neighbours": 4, "spins": "opposed", "J_meV": -4.4}, {"pair": "Co–Co", "distance_Å": 6.59, "neighbours": 8, "spins": "opposed", "J_meV": -1.5}, {"pair": "Co–Co", "distance_Å": 7.69, "neighbours": 2, "spins": "parallel", "J_meV": 2.6}, {"pair": "Co–Co", "distance_Å": 7.69, "neighbours": 2, "spins": "parallel", "J_meV": 0.1}, {"pair": "Co–Co", "distance_Å": 9.23, "neighbours": 8, "spins": "opposed", "J_meV": -1.1}]}, "structure": {"cell": {"a": 3.845, "c": 3.732}, "sites": [["Ta", "1a", 0, 0, 0], ["Co", "1c", 0.5, 0.5, 0], ["Ru", "2e", 0, 0.5, 0.5]], "relaxed_in": "r²SCAN", "starting_structure": "a calculated one from the Alexandria database"}, "ground_state": {"method": "r²SCAN", "program": "dft", "energy_above_hull_meV_per_atom": 98, "magnetic_order": "antiferromagnetic"}, "notes_on_the_results": {"notes": ["With all its spins parallel, the crystal lies 26 meV per spin above this order in r²SCAN, which is far less than in the model. So its spins don't follow the model, and none of these values can be relied on.", "In this calculation it is a metal. The moment on Ru (0.10 μB) counts as induced, and not as a spin. Induced moments are by Hirshfeld's partitioning.", "All of one atom's couplings add up to: Co +111 meV. In such a sum each counts as positive where it favours this order. The model fades them out between 12 and 24 Å, and each sum is of the faded ones, though the chief couplings are given whole. Pairs that the crystal's symmetry relates have different couplings in this order, which no Heisenberg model on a rigid lattice would give. One cause may be that the order strains the cell, so that the pairs' lengths differ from those listed by up to 0.02 Å. The couplings are therefore averaged for all but the magnons, and then add up to: Co +109 meV. In the model, parallel spins lie 54 meV per spin above this order, with the structure held.", "In the model this order is stable against every small turn, so no spiral, canting or other order lies lower.", "The magnons are from linear spin-wave theory without anisotropy. The higher magnons would be broadened by the electrons' spin flips.", "The response is on a k-mesh of 1,000 points, with a smearing of 0.1 eV.", "A metal's distant couplings converge slowly. In our test on 142 metals of up to 16 atoms, by the force theorem, a k-mesh 1.5 times as fine, with the couplings faded out by 36 Å, changed the mean-field temperature by a median 1%. It changed those stiffnesses and magnon speeds that we would give as values by a median 3%, and one in ten by over 14%, and it reversed the order's stability against small turns in 9 of the metals.", "The remaining notes are on the crystal's structure and ground state.", "In its magnetic order, a distortion strains the crystal by up to 0.5%, which is averaged out in the structure that is given."]}, "run_times": {"this_property": ["r²SCAN single point (8 atoms, 144 k-points, spin-polarised, light settings): 11 s on 4 vCPUs (AMD EPYC).", "r²SCAN single point with exchange couplings (8 atoms, 1,000 k-points, spin-polarised): 8.1 min on 8 vCPUs (Intel Xeon).", "UppASD, classical Heisenberg Monte Carlo temperature scan with the model's ground state and spin waves (2 spins and 1,044 couplings per cell, supercells of some thousands of spins): 5.2 min on 4 vCPUs (Intel Xeon).", "Together these used 86 vCPU-minutes."]}}